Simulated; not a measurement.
{"formula": "Li2PaUN4", "space_group": "I-4m2", "property": "band gap", "method": {"name": "HSE06, without phonons or spin–orbit coupling", "program": "dft", "known_error": "We have no test on such magnets, and in our tests on four magnetic dioxides of actinides HSE06 missed the measured gap by 0.3 eV on average."}, "notes": ["The least direct gap is taken within one spin.", "HSE06's band edges were sought on its k-mesh, at points where the ground state's bands lie at or near their edges, and where its own levels pointed to a narrower gap. So a place that symmetry doesn't fix is usually taken from those bands, and is only rough.", "Spin–orbit coupling, which is left out, splits a partly filled f shell, and may change this gap markedly.", "Coordinates of k are in the reciprocal axes of the conventional cell.", "The remaining notes are on the crystal's structure and ground state.", "Few compounds of Pa have been made, so a missing competing phase is likelier than usual.", "A partly filled 5f shell has several states in r²SCAN, and a calculation can end in one that is up to 0.1 eV per atom above the lowest, with another gap and another ranking of the magnetic orders. In our tests against measurement, r²SCAN bound U₂N₃ too strongly, by 0.12 to 0.15 eV per atom, though it had UN's formation energy right.", "The ground state's moments on uranium are the spins alone, without the orbital moments that spin–orbit coupling brings. The real moments on uranium, and their order, may be quite different, or they may vanish.", "r²SCAN puts the filled 5f levels of uranium too high and the empty ones too low, so the real gap may be much wider than r²SCAN's.", "r²SCAN can choose the wrong magnetic order, or give one to a crystal that really has none."], "caution": "The crystal's structure or ground state is in some doubt; see the notes after the results.", "values": {"band_gap_eV": 2.2, "gap_type": "indirect", "valence_top_at": "zone-boundary point k = (0.5, 0.5, 0)", "conduction_bottom_at": "near k = (0.14, 0.14, 0)", "least_direct_gap_eV": 2.55, "least_direct_gap_at": "zone-boundary point k = (0.5, 0.5, 0.5)", "band_gap_with_spin_orbit_eV": null}, "structure": {"cell": {"a": 4.4, "c": 11.259}, "sites": [["Li", "2a", 0, 0, 0], ["Li", "2c", 0, 0.5, 0.25], ["Pa", "2b", 0, 0, 0.5], ["U", "2d", 0, 0.5, 0.75], ["N", "4e", 0, 0, 0.2897], ["N", "4f", 0, 0.5, 0.5451]], "relaxed_in": "r²SCAN", "starting_structure": "a calculated one from the Alexandria database"}, "ground_state": {"method": "r²SCAN", "program": "dft", "energy_above_hull_meV_per_atom": 0, "band_gap_eV": 0.56, "band_gap_with_spin_orbit_eV": 0.41, "magnetic_order": "ferromagnetic", "kind_of_order_is_decided_in_this_method": false}, "notes_on_the_results": {"notes": ["Both edges belong to the majority spin.", "HSE06 with spin–orbit coupling isn't set up here for magnets. The change that the coupling makes in r²SCAN would leave a gap of 2.05 eV, but what it does to this partly filled shell there needn't hold in HSE06.", "The remaining notes are on the crystal's structure and ground state.", "The magnetic order is undecided, since the lowest states are too close to rank with confidence.", "The gap depends on the order: in r²SCAN and on the same k-points, another state, with opposed spins and no net moment, has a gap that is 0.32 eV wider."]}, "run_times": {"this_property": ["HSE06 single point with band energies, 2 runs (8 atoms, 75 k-points, bands at 6 k-points, spin-polarised): 95 to 99 s each on 16 vCPUs (Intel Xeon).", "PBEsol+U single point, 2 runs (8 atoms, 32 k-points, spin-polarised): 11 s each on 4 vCPUs (Intel Xeon).", "PBEsol+U search for the lowest filling of the orbitals (8 atoms, 32 k-points, spin-polarised, light settings): 15 s on 4 vCPUs (Intel Xeon).", "Together these used 54 vCPU-minutes."]}}